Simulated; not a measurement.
{"formula": "LiAg3TiSe4", "space_group": "P-43m", "property": "electric field gradients and quadrupole couplings", "method": {"name": "r²SCAN+rVV10", "program": "dft", "known_error": "In our tests on 74 crystals, 83 quadrupole couplings of various elements lay typically 10% from the measured ones, and within 25% four times in five, though small ones can be far off."}, "notes": ["The gradients are for atoms at rest. Vzz is the tensor's principal value of largest size.", "The remaining notes are on the crystal's structure and ground state.", "r²SCAN+rVV10 puts Cu's and Ag's filled d levels too high, so such a compound's gap is typically 0.6 to 1.1 eV too narrow, and can close."], "values": {"sites": {"Li": {"Vzz_1e21_V_per_m2": 0.0}, "Ag": {"Vzz_1e21_V_per_m2": -3.43, "asymmetry": 0.0, "Vzz_axis": "along ⟨100⟩"}, "Ti": {"Vzz_1e21_V_per_m2": 0.0}, "Se": {"Vzz_1e21_V_per_m2": -3.32, "asymmetry": 0.0}}}, "structure": {"cell": {"a": 6.077}, "sites": [["Li", "1a", 0, 0, 0], ["Ag", "3c", 0, 0.5, 0.5], ["Ti", "1b", 0.5, 0.5, 0.5], ["Se", "4e", 0.2645, 0.2645, 0.2645]], "relaxed_in": "r²SCAN+rVV10", "starting_structure": "a calculated one, made by putting other elements into a structure from the Materials Project or the Crystallography Open Database and relaxing it with the learned potential PET-OMat"}, "ground_state": {"method": "r²SCAN+rVV10", "program": "dft", "energy_above_hull_meV_per_atom": 59, "magnetic_order": "none"}, "notes_on_the_results": {"notes": ["Among the atoms of Ag, Vzz lies along 3 different directions.", "By Löwdin's projections, Ag's d orbitals hold 9.83 electrons, and dxy + dx²−y² − (dxz + dyz)/2 − dz² is +0.02, with z along the axis of Vzz. These counts move charge from anions to cations, so they compare only between sites with like neighbours, and to about 0.03 electron. A positive imbalance makes Vzz more positive, but uneven p orbitals, which aren't counted, often outweigh it."]}, "run_times": {"this_property": ["r²SCAN+rVV10 single point with electric field gradients (9 atoms, 256 k-points): 31 s on 4 vCPUs (Intel Xeon).", "r²SCAN+rVV10 single point (9 atoms, 256 k-points): 33 s on 4 vCPUs (Intel Xeon).", "Together these used 4.3 vCPU-minutes."]}}